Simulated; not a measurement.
{"formula": "TiRh4In3", "space_group": "I4/mmm", "property": "surface energy and work function", "of": {"face": "(1 0 1)", "terminations": ["half a plane of Rh, with In at 0.49 Å beneath it as cut", "half a plane of Rh, with In at 0.54 Å, Rh at 1.07 Å and Ti at 1.57 Å beneath it as cut"]}, "method": {"name": "r²SCAN on a slab", "program": "dft", "known_error": "In our r²SCAN tests, work functions were 0.2 eV too low on average and up to 0.7 (37 faces of 16 crystals), and five elements' mean surface energies within 21% of measurement; compounds' are untested."}, "notes": ["The surface stress is rough: in our test on one face of a metal, it went from 0.8 to 1.9 N/m with the mesh and the thickness.", "The cut leaves half of one plane on each side, and a face that ends in a whole plane can have very different values.", "The slab's two sides differ, so its energy and stress are their means, and any pair of numbers is in the order of the terminations.", "The slab is bare and stoichiometric. A learned potential (PET-OMat) chose its cut and starting positions, from which r²SCAN relaxed it, with its middle held. A reconstruction may have been missed, and no other thickness was tried."], "values": {"mean_surface_energy_J_per_m2": 1.72, "work_function_eV": [4.44, 4.38], "mean_tensile_surface_stress_averaged_over_directions_N_per_m": 3.0, "outer_atoms_move_out_from_slab_middle_A": [{"Rh": -0.45}, {"Rh": -0.36}]}, "structure": {"cell": {"a": 4.309, "c": 13.783}, "sites": [["Ti", "2a", 0, 0, 0], ["Rh", "8g", 0, 0.5, 0.1195], ["In", "2b", 0, 0, 0.5], ["In", "4e", 0, 0, 0.2498]], "relaxed_in": "r²SCAN", "starting_structure": "a calculated one from the Alexandria database", "slab": {"atoms": 48, "thickness_A": 12.3, "surface_cell": {"a": 7.54, "b": 8.62, "gamma": 73.4}}}, "ground_state": {"method": "r²SCAN", "program": "dft", "energy_above_hull_meV_per_atom": 1, "magnetic_order": "none"}, "notes_on_the_results": {"notes": ["The cut breaks 25.7 Rh–In (2.71 to 2.81 Å), 12.9 Rh–Rh (3.05 Å), 6.4 In–In (3.05 Å), 6.4 Ti–In (3.05 Å) and 6.4 Ti–Rh (2.71 Å) bonds per nm², for the two new faces together.", "Another cut of this face gives 1.72 J/m², as the mean of its two sides.", "Another cut of this face gives 1.78 J/m²."]}, "run_times": {"this_property": ["The learned potential PET-OMat, first guess at the structure, which DFT may not use (8 atoms): 11 s on 4 vCPUs (AMD EPYC).", "The learned potential PET-OMat, screening and relaxations of candidate slabs, 3 runs (at most 112 atoms): from 29 s (1 face) to 2.6 min (14 faces) on 16 vCPUs, summing to 3.7 min.", "r²SCAN relaxation in a fixed cell, 5 runs (cell with vacuum): from 31 s (16 atoms, 81 k-points, 5 steps) to 2.2 min (48 atoms, 25 k-points, 6 steps) on 16 vCPUs, summing to 6.8 min.", "r²SCAN single point, 7 runs: from 37 s (16 atoms, 832 k-points) to 2.7 min (40 atoms, 81 k-points, cell with vacuum) on 16 vCPUs, summing to 10 min.", "r²SCAN single point, 3 runs: from 36 s (16 atoms, 169 k-points, cell with vacuum) to 1.7 min (8 atoms, 1,664 k-points) on 4 vCPUs (Intel Xeon), summing to 3.2 min.", "Together these used 5.8 vCPU-hours.", "These runs were for 5 cuts of its faces together."]}}